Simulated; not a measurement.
{"formula": "GaTeF", "space_group": "Pm", "property": "point defect", "of": {"defect": "O on F's site", "site": ["F", "1a", 0.6996, 0, 0.7894]}, "method": {"name": "r²SCAN+rVV10 supercell at one k-point, searched from several starting structures in PBEsol, corrected for its size, and set against HSE06's band edges", "program": "VASP 6.6.1, with our DFT code for the band edges and the permittivity, and pydefect 0.10.1 for the correction", "known_error": "Twenty-four acceptors' levels were 0.26 eV from measured ones on average, and mostly too deep; formation energies were 0.5 eV off for Schottky and Frenkel pairs, nearly all in halides, and a like calculation of neutral oxygen vacancies was 0.8 eV off."}, "notes": ["Charges from +1 to −1 were calculated, in a supercell of 48 atoms whose images lie 10.5 Å apart. There, at one mean-value k-point, away from Γ, VASP relaxed eleven defect structures with PBEsol, and then, with r²SCAN+rVV10, the best at each charge that the defect held. A relaxation stops, often at its first step in the second functional, once it is predicted to gain under 4 meV more in the first or 8 meV in the second, and that gain is counted. One that runs out of steps may have up to 50 meV left. The size correction (after Kumagai and Oba) uses a static permittivity of 6.1 to 15.0 by axis. Of two sites it is on the one that is lowest at a charge of −1, by 0.08 eV in PBEsol. Its other charges were started only there, and on another site its levels may differ.", "The remaining notes are on the crystal's structure and ground state.", "The gap in r²SCAN+rVV10 is typically 20 to 30% too narrow, by our tests.", "With spin–orbit coupling a gap in r²SCAN+rVV10 is usually too narrow, so it needn't be nearer the real one than the gap without."], "caution": "Some of these results are doubtful; see the notes after them.", "structure": {"cell": {"a": 5.238, "b": 4.129, "c": 6.545, "beta": 105.33}, "sites": [["Ga", "1a", 0, 0, 0], ["Ga", "1b", 0.1374, 0.5, 0.5249], ["Te", "1a", 0.8468, 0, 0.3501], ["Te", "1b", 0.2873, 0.5, 0.9383], ["F", "1a", 0.6996, 0, 0.7894], ["F", "1b", 0.4294, 0.5, 0.433]], "relaxed_in": "r²SCAN+rVV10", "starting_structure": "a calculated one from the Alexandria database"}, "values": {"host_band_gap_eV": 2.88, "stable_charges": [1, -1], "transition_levels": [{"charges": "+1/-1", "above_valence_band_eV": 1.71, "below_conduction_band_eV": 1.17}], "formation_energy_with_fermi_level_at_valence_band_top_eV": {"+1": -0.03, "0": 2.31, "-1": 3.39}, "formation_energy_with_fermi_level_in_mid_gap_eV": 1.41, "growth_for_these_energies": {"favours_the_defect": "most", "chemical_potentials_from_elements_at_0_K_eV": {"O": -2.99, "F": -3.63}, "in_equilibrium_with": ["the phases into which the crystal would decompose, in its place", "solid GaF₃ from the Materials Project", "solid Ga₂Te₃ from the Materials Project", "solid Ga₂O₃ from the Materials Project", "solid Ga₂Te₅ from the Materials Project"]}}, "ground_state": {"method": "r²SCAN+rVV10", "program": "our DFT code", "energy_above_hull_meV_per_atom": 112, "magnetic_order": "none"}, "notes_on_the_results": {"notes": ["Aligned by the mean electrostatic potential, HSE06's valence-band top lies 0.23 eV below r²SCAN+rVV10's, and its conduction-band bottom 0.24 eV above r²SCAN+rVV10's, whose gap is 2.41 eV with the supercell's settings. These values leave out spin–orbit coupling, which narrows the ground state's gap by 0.24 eV. Unless it is said below, a deep level stays put while those edges move, so its depth changes by that edge's shift.", "The level (+1/−1) takes more than one electron at once (negative U), and there the charge 0 lies 0.63 eV higher.", "At a charge of −1, it has 1 Ga at 1.80 Å, where F had 1 Ga at 1.80 Å, and lies 0.4 Å off the site. At a charge of +1, it has 1 Ga at 1.86 Å and 1 Te at 1.95 Å, where F had 1 Ga at 1.80 Å, and one F atom has moved 2.0 Å towards the defect's site.", "These energies put the crystal 112 meV per atom above its competing phases of other formulas, so it is taken as level with them, which narrows the chemical potentials' range or fixes them.", "At a charge of +1, 0 and −1 at least one starting structure didn't settle, or rearranged the whole cell, and is left out.", "F₂ and O₂ are taken as no richer than at 1000 K and 1 bar, and all else is at 0 K. With the Fermi level less than 0.03 eV above the valence-band top its energy is below zero, so it would form until it had pushed the Fermi level back. No growth is in equilibrium with so unstable a crystal. Its own atoms' chemical potentials are on average 0.11 eV higher than those that are used, and one element's may be many times that, which would shift the formation energies, but not the levels.", "Only the nearest neighbours are listed, so longer bonds may be left out. HSE06 often makes so wide a gap too narrow, by a few tenths of an eV or, in the widest, by over 2 eV, so levels may lie further from one edge or both than is given, and one just inside the true gap may be missed. The edges' error also passes into the formation energies of charged states, and of those with a shallow or localised carrier.", "The remaining notes are on the crystal's structure and ground state.", "The crystal's relaxation moved far from the starting structure."]}, "run_times": {"this_property": ["Our DFT code, r²SCAN single point, 2 runs (6 atoms): 7 s (72 k-points) and 14 s (280 k-points) on 4 vCPUs (AMD EPYC).", "Our DFT code, r²SCAN single point with band energies, 5 runs (6 atoms): from 7 s (72 k-points, bands at 10 k-points) to 14 s (150 k-points, bands at 4 k-points) on 4 vCPUs, summing to 47 s.", "Our DFT code, HSE06 single point with band energies (6 atoms, 72 k-points, bands at 3 k-points): 42 s on 16 vCPUs (AMD EPYC).", "Our DFT code, r²SCAN DFPT Γ-point phonons, permittivity and Born charges with their ground state (6 atoms, 120 k-points, further k-points of its own for the field's response): 24 s on 16 vCPUs (AMD EPYC).", "pydefect, finite-size charge corrections, 14 runs: 2 to 4 s each on 4 vCPUs, summing to 33 s.", "Its runs, timed or not, include those on the perfect crystal, and any on an element, but not those behind its hull of competing phases."]}}